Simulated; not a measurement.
{"formula": "AgSbS2", "space_group": "Pnma", "property": "phonon spectrum", "method": {"name": "harmonic phonons by finite displacements in r²SCAN+rVV10", "program": "The DFT code for the forces and phonopy 4.13 for the dynamical matrices, with our own scripts for the force constants, their interpolation and the sums", "known_error": "In our tests of r²SCAN on insulators without moments, the highest optical frequency at Γ, without any longitudinal shift, was typically 1.3% from the measured one (91 crystals) and the entropy at 298 K 1.2% (62), with nine in ten within about 6 and 4%, but one soft polar mode was 30% too low. Those tests had phonopy's usual interpolation, and not this one, which hasn't been tested against measurement. It's least sure for the softest sound waves, which it can make too stiff or too soft, and so for the displacements, above all in layers, chains or molecules."}, "notes": ["The force constants are from frozen waves at 8 distinct wavevectors, on a superlattice that is at least 7 Å across. One further wave was calculated apart, and the interpolation doesn't use it.", "The LO–TO splitting is from Born charges and ε∞ found by perturbation theory with r²SCAN.", "The optical frequencies at Γ are without the shift of the longitudinal modes.", "The sums over the modes are given whether or not the crystal survives to each temperature, and leave out anharmonicity and thermal expansion.", "An instability between the calculated wavevectors could be missed, as could a weak one to a uniform strain.", "The Debye temperature is that of a Debye spectrum with the same mean frequency, and can lie far from the usual one, which rests on the sound waves.", "Wavevectors q are in the reciprocal axes of the conventional cell.", "The values leave out spin–orbit coupling.", "The remaining notes are on the crystal's structure and ground state.", "r²SCAN+rVV10 puts Cu's and Ag's filled d levels too high, so such a compound's gap is typically 0.6 to 1.1 eV too narrow, and can close."], "caution": "Some of these results are doubtful; see the notes after them.", "structure": {"cell": {"a": 6.195, "b": 3.858, "c": 15.555}, "sites": [["Ag", "4c", 0.2364, 0.25, 0.1784], ["Sb", "4c", 0.2417, 0.25, 0.9427], ["S", "4c", 0.1315, 0.25, 0.5813], ["S", "4c", 0.3261, 0.25, 0.3351]], "relaxed_in": "r²SCAN+rVV10", "starting_structure": "a calculated one from the Open Quantum Materials Database"}, "values": {"has_imaginary_modes": null, "highest_frequency_cm-1": 347, "optical_frequencies_at_gamma_cm-1": [10, 16, 27, 33, 35, 42, 46, 46, 47, 49, 58, 59, 60, 83, 93, 94, 98, 109, 123, 128, 131, 134, 153, 168, 172, 184, 184, 199, 202, 211, 218, 221, 222, 223, 224, 235, 240, 290, 304, 315, 320, 330, 330, 333, 338], "highest_longitudinal_frequency_at_gamma_cm-1": 347, "frequencies_at_zone_boundary_cm-1": {"q = (0, 0, 1/2)": [9, 9, 10, 10, 34, 34, 38, 38, 42, 42, 43, 43, 48, 48, 58, 58, 87, 87, 94, 94, 120, 120, 130, 130, 143, 143, 169, 169, 191, 191, 203, 203, 218, 218, 221, 221, 222, 222, 238, 238, 304, 304, 317, 317, 330, 330, 337, 337], "q = (1/2, 0, 0)": [24, 24, 31, 31, 37, 37, 44, 44, 45, 45, 47, 47, 52, 52, 59, 59, 84, 84, 110, 110, 118, 118, 137, 137, 156, 156, 177, 177, 182, 182, 188, 188, 208, 208, 225, 225, 227, 227, 227, 227, 307, 307, 316, 316, 329, 329, 346, 346], "q = (1/2, 0, 1/2)": [25, 25, 31, 31, 36, 36, 45, 45, 45, 45, 51, 51, 52, 52, 57, 57, 84, 84, 104, 104, 124, 124, 135, 135, 158, 158, 180, 180, 180, 180, 184, 184, 211, 211, 225, 225, 227, 227, 227, 227, 307, 307, 316, 316, 329, 329, 345, 345], "q = (0, 1/2, 0)": [35, 35, 38, 38, 45, 45, 53, 53, 54, 54, 58, 58, 64, 64, 72, 72, 98, 98, 99, 99, 132, 132, 138, 138, 163, 163, 166, 166, 204, 204, 206, 206, 231, 231, 231, 231, 255, 255, 259, 259, 266, 266, 291, 291, 327, 327, 327, 327], "q = (0, 1/2, 1/2)": [36, 36, 36, 36, 46, 46, 51, 51, 54, 54, 59, 59, 64, 64, 73, 73, 97, 97, 100, 100, 132, 132, 138, 138, 155, 155, 172, 172, 202, 202, 212, 212, 222, 222, 238, 238, 256, 256, 258, 258, 266, 266, 291, 291, 326, 326, 327, 327], "q = (1/2, 1/2, 1/2)": [37, 37, 37, 37, 44, 44, 44, 44, 55, 55, 55, 55, 67, 67, 67, 67, 101, 101, 101, 101, 140, 140, 140, 140, 165, 165, 165, 165, 202, 202, 202, 202, 223, 223, 223, 223, 254, 254, 254, 254, 280, 280, 280, 280, 326, 326, 326, 326], "q = (1/2, 1/2, 0)": [37, 37, 37, 37, 44, 44, 44, 44, 55, 55, 55, 55, 67, 67, 67, 67, 100, 100, 100, 100, 141, 141, 141, 141, 164, 164, 164, 164, 202, 202, 202, 202, 222, 222, 222, 222, 254, 254, 254, 254, 280, 280, 280, 280, 326, 326, 326, 326]}, "dispersion_cm-1": {"(ζ, 0, 0)": {"ζ = 0": [0, 0, 0, 10, 16, 27, 33, 35, 42, 46, 46, 47, 49, 58, 59, 60, 83, 93, 94, 100, 109, 123, 128, 131, 134, 153, 168, 172, 183, 184, 202, 208, 211, 218, 222, 223, 224, 225, 235, 240, 290, 304, 320, 330, 330, 330, 333, 347], "ζ = 1/4*": [14, 20, 20, 32, 34, 35, 36, 40, 43, 44, 48, 49, 50, 51, 56, 60, 81, 86, 103, 110, 110, 122, 132, 135, 143, 158, 173, 173, 182, 184, 192, 198, 209, 213, 223, 224, 227, 228, 230, 234, 296, 307, 316, 326, 329, 330, 340, 347], "ζ = 1/2": [24, 24, 31, 31, 37, 37, 44, 44, 45, 45, 47, 47, 52, 52, 59, 59, 84, 84, 110, 110, 118, 118, 137, 137, 156, 156, 177, 177, 182, 182, 188, 188, 208, 208, 225, 225, 227, 227, 227, 227, 307, 307, 316, 316, 329, 329, 346, 346]}, "(0, ζ, 0)": {"ζ = 0": [0, 0, 0, 10, 16, 27, 33, 35, 42, 46, 47, 49, 54, 58, 59, 60, 83, 93, 94, 98, 109, 123, 128, 131, 153, 168, 172, 183, 184, 199, 202, 209, 211, 218, 221, 222, 223, 235, 240, 274, 290, 304, 315, 320, 330, 330, 333, 338], "ζ = 1/4*": [24, 28, 33, 38, 40, 45, 46, 48, 48, 53, 55, 55, 78, 80, 83, 86, 93, 96, 103, 107, 107, 116, 119, 123, 165, 170, 171, 172, 206, 208, 210, 212, 220, 223, 229, 234, 239, 245, 248, 264, 279, 279, 306, 309, 325, 326, 327, 328], "ζ = 1/2": [35, 35, 38, 38, 45, 45, 53, 53, 54, 54, 58, 58, 64, 64, 72, 72, 98, 98, 99, 99, 132, 132, 138, 138, 163, 163, 166, 166, 204, 204, 206, 206, 231, 231, 231, 231, 255, 255, 259, 259, 266, 266, 291, 291, 327, 327, 327, 327]}, "(0, 0, ζ)": {"ζ = 0": [0, 0, 0, 10, 16, 27, 33, 35, 42, 46, 46, 47, 49, 58, 59, 60, 83, 93, 94, 98, 109, 126, 128, 131, 134, 153, 168, 172, 184, 199, 202, 207, 211, 218, 221, 222, 223, 224, 236, 240, 303, 304, 315, 320, 330, 330, 335, 338], "ζ = 1/4*": [5, 6, 10, 13, 20, 33, 33, 35, 42, 45, 46, 46, 49, 53, 58, 59, 84, 93, 93, 94, 114, 125, 129, 131, 137, 150, 168, 171, 186, 198, 200, 205, 214, 219, 221, 221, 222, 224, 237, 240, 303, 304, 315, 319, 330, 330, 336, 338], "ζ = 1/2": [9, 9, 10, 10, 34, 34, 38, 38, 42, 42, 43, 43, 48, 48, 58, 58, 87, 87, 94, 94, 120, 120, 130, 130, 143, 143, 169, 169, 191, 191, 203, 203, 218, 218, 221, 221, 222, 222, 238, 238, 304, 304, 317, 317, 330, 330, 337, 337]}}, "density_of_states": {"bin_width_cm-1": 20, "percent_of_modes": [1, 9, 16, 6, 6, 6, 6, 1, 8, 2, 9, 9, 5, 2, 4, 3, 8, 1]}, "mean_frequency_cm-1": 157, "mean_frequency_by_element_cm-1": {"Ag": 70, "Sb": 106, "S": 225}, "debye_temperature_of_the_mean_frequency_K": 301, "widest_gap_cm-1": 0, "zero_point_energy_meV_per_atom": 29.1, "vibrational_free_energy_meV_per_atom": {"50 K": 28, "100 K": 21, "200 K": -3, "298 K": -39, "600 K": -190, "1000 K": -451}, "vibrational_entropy_J_per_K_mol_atoms": {"50 K": 7.6, "100 K": 16.6, "200 K": 30.0, "298 K": 39.1, "600 K": 56.0, "1000 K": 68.6}, "isochoric_heat_capacity_J_per_K_mol_atoms": {"50 K": 9.8, "100 K": 16.4, "200 K": 21.8, "298 K": 23.4, "600 K": 24.5, "1000 K": 24.8}, "isochoric_specific_heat_at_298_K_J_per_g_K": 0.319, "mean_on_site_force_constant_N_per_m": {"Ag": 46, "Sb": 121, "S": 106}, "rms_displacement_along_one_axis_at_298_K_Å": null, "rms_displacement_along_one_axis_at_0_K_Å": null, "rms_displacement_by_axis_at_298_K_Å": null}, "measured": ["Measured on AgSbS2 (phase not stated): standard entropy 175.1 J/(mol K) (298 K, EMF).", "Measured on AgSbS2 (phase not stated): standard entropy 43.77 J/(K·mol of atoms) (298 K, EMF).", "Measured on AgSbS2 (phase not stated): standard entropy 175.1 J/(mol K), or 43.77 J/(K·mol of atoms) (298 K, EMF)."], "ground_state": {"method": "r²SCAN+rVV10", "program": "dft", "energy_above_hull_meV_per_atom": 16, "magnetic_order": "none"}, "notes_on_the_results": {"notes": ["For the interpolation, each force constant, apart from the dipoles' part, which is summed by Ewald's method, is shared among its pair's periodic images, with weights that fall as the seventh power of their distance, and the shares are then adjusted to meet Born and Huang's conditions of rotational invariance and zero stress. That leaves the modes at the superlattice's own wavevectors as they were calculated.", "Calculated apart, the lowest mode is 30 cm⁻¹ at q = (1/5, 1/5, 0), where the interpolation gives 20.", "The zone's boundary is listed only where a wave doubles the cell. The softest mode there has 40% of its kinetic energy on Sb, 38% on Ag and 21% on S, and moves the atoms mostly along a.", "The spectrum has no gap wider than 6 cm⁻¹.", "A mode at Γ or on the zone's boundary is too soft, beside the calculation's noise, to be sure of its frequency or that it's real, so the displacements are unsettled and may be far off, and the sums at 50 to 200 K are less sure than the rest.", "The dispersion's lines are in the reciprocal axes of the conventional cell, and run from Γ up to the wave that doubles the primitive cell. A point with * is interpolated, which is least sure for the lowest branches, and can make a real mode imaginary, or an imaginary one real. At ζ = 0 the longitudinal modes have their shift for that direction. On a superlattice under 10 Å across, a low mode with * can be off by half or more, as one was in our test of HfVGe.", "The remaining notes are on the crystal's structure and ground state.", "The crystal lies 16 meV per atom above another structure of this formula, a measured one (COD 9002733) in space group C2/c."]}, "run_times": {"this_property": ["r²SCAN+rVV10 single point, 2 runs (16 atoms): 38 s (80 k-points) and 50 s (96 k-points) on 4 vCPUs (Intel Xeon).", "r²SCAN+rVV10 single point, 77 runs: from 17 s (16 atoms, 96 k-points) to 5.9 min (80 atoms, 16 k-points) on 16 vCPUs (Intel Xeon), summing to 1.8 h.", "r²SCAN DFPT permittivity and Born charges with their ground state (16 atoms, 48 k-points, 162-point k-mesh for the density and further k-points of its own for the field's response): 1.7 min on 16 vCPUs (Intel Xeon).", "phonopy, phonon spectrum and thermal properties from given force constants (16 atoms): 5 s on 4 vCPUs (AMD EPYC).", "phonopy, phonon spectrum and thermal properties from given force constants (16 atoms): 22 s on 1 vCPU (Intel Xeon).", "phonopy, phonon density of states from given force constants (16 atoms): 5 s on 1 vCPU (Intel Xeon).", "phonopy, phonon dispersion from given force constants (16 atoms): 1 s on 1 vCPU (Intel Xeon).", "Together these used 29 vCPU-hours."]}}